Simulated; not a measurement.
{"formula": "Sc2Zn2Sn", "space_group": "P4/mbm", "property": "plasma frequency and Fermi velocity", "method": {"name": "r²SCAN", "program": "The DFT code and BoltzTraP2 26.3.1", "known_error": "In our tests on 28 metals, its plasma frequencies missed the measured ones by 13% in the median and were mostly too high, most of all in the magnets Fe and FeSn, at 1.7 and 2.6 times the measured."}, "notes": ["BoltzTraP2 interpolated the bands from 693 irreducible k-points. The sums over the Fermi surface are at 300 K, without spin–orbit coupling. The plasma frequency is Drude's, unscreened. All electrons are taken to have one mean free path λ, which isn't calculated. Correlations that make electrons heavier are left out."], "structure": {"cell": {"a": 6.817, "c": 4.192}, "sites": [["Sc", "4g", 0.168, 0.668, 0], ["Zn", "4h", 0.3751, 0.8751, 0.5], ["Sn", "2b", 0, 0, 0.5]], "relaxed_in": "r²SCAN", "starting_structure": "a calculated one from the Alexandria database"}, "values": {"plasma_frequency_eV": 2.91, "rms_fermi_velocity_1e5_m_per_s": 4.27, "resistivity_times_mean_free_path_1e-16_ohm_m2": 28.0, "lowest_plasma_frequency_eV": 2.83, "highest_plasma_frequency_eV": 3.05, "resistivity_times_mean_free_path_along_best_axis_1e-16_ohm_m2": 24.7, "resistivity_times_mean_free_path_along_worst_axis_1e-16_ohm_m2": 30.0}, "ground_state": {"method": "r²SCAN", "program": "dft", "energy_above_hull_meV_per_atom": 39, "magnetic_order": "none"}, "notes_on_the_results": {"notes": ["The plasma frequency is 2.83 eV in the ab plane and 3.05 along c, with a root mean square of 2.91. On their own k-mesh, these sums have 0.35 states per eV and atom at the Fermi level.", "The resistivity times λ is 30.0 × 10⁻¹⁶ Ω m² in the ab plane and 24.7 along c, with a harmonic mean of 28.0."]}, "run_times": {"this_property": ["r²SCAN single point with band energies (10 atoms, 216 k-points, bands at 54 k-points): 20 s on 4 vCPUs (Intel Xeon).", "r²SCAN single point with band energies, 6 runs (10 atoms, 216 k-points): from 5 s (bands at 115 k-points) to 36 s (bands at 693 k-points) on 16 vCPUs, summing to 1.7 min.", "BoltzTraP2, band interpolation and Boltzmann transport, 4 runs (10 atoms, 8 bands): from 3 s (115 irreducible k-points) to 6 s (693 irreducible k-points) on 4 vCPUs (AMD EPYC), summing to 17 s.", "Together these used 29 vCPU-minutes."]}}